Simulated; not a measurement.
{"formula": "BaLaAuTe3", "space_group": "Pnma", "property": "orbital make-up of the electronic states", "method": {"name": "r²SCAN+rVV10, with Löwdin's projections of the states", "program": "our DFT code", "known_error": "In our tests on 61 crystals, our DFT code and VASP agreed within 0.05 eV on a centre and 1 point on a share nine times in ten, but another choice of orbitals often changes a share by 10 to 60% of itself, and typically moves a centre by 0.1 eV, or by 0.3 for an early metal's d and 0.7 for a metal's p."}, "notes": ["Our DFT code projects the states on free atoms' orbitals, made orthogonal by Löwdin's method, and our own script averages over energy, so counts and shares are approximate.", "A shell's centre is the mean energy of the middle 80% of its filled states, over all its element's atoms, and its marks are the means around their 10% and 90% points. Its count includes its share of the bonds, so a formally empty shell has one too.", "Energies are from the valence-band top, and states are counted down to −12 eV, or −17 for Ba 5p, La 5d, Te 5s and Te 5p. A shell may have gaps between its marks, so its centre is a mean and needn't be a level. Weight in a distant band can pull a mark far out, and the centre too.", "The shares of the highest filled and the lowest empty state are means over any states that are degenerate with them. Those within 0.3 eV can differ, since a flatter band nearby can outweigh that state.", "The rest of the states lies in shells that aren't named, such as most elements' outer s, or in no orbital, as between the atoms. Most metals' empty p shells aren't projected on, so their neighbours' counts and shares take in part of that weight.", "The empty d shell of Ba is projected on for the shares, and not for the counts.", "The d shells of Ba and La are wide enough to take in part of the neighbours' states, so their weight in the filled states can be too high.", "The f shell of La is empty in the free atom, so its count is mixed in from other states, and its weight in the filled states depends much on the projection.", "r²SCAN puts the empty f levels of La too low, so their share of the lowest empty states can be too high.", "These states are calculated without spin–orbit coupling, which would split Au 5d, Ba 5p and Te 5p.", "The remaining notes are on the crystal's structure and ground state.", "Without spin–orbit coupling, a narrow gap in r²SCAN+rVV10 of a compound of Sb, Te, Hg or Tl can be too wide as well as too narrow.", "With spin–orbit coupling a gap in r²SCAN+rVV10 is usually too narrow, so it needn't be nearer the real one than the gap without."], "caution": "The crystal's structure or ground state is in some doubt; see the notes after the results.", "structure": {"cell": {"a": 11.786, "b": 4.556, "c": 15.02}, "sites": [["Ba", "4c", 0.2368, 0.25, 0.0039], ["La", "4c", 0.4883, 0.25, 0.2468], ["Au", "4c", 0.2531, 0.25, 0.717], ["Te", "4c", 0.0709, 0.25, 0.6019], ["Te", "4c", 0.2403, 0.25, 0.3301], ["Te", "4c", 0.4474, 0.25, 0.609]], "relaxed_in": "r²SCAN+rVV10", "starting_structure": "a calculated one from the Open Quantum Materials Database"}, "values": {"filled_shells": {"Ba 5p": {"electrons_per_atom": 6.0, "centre_eV": -13.52, "lower_mark_eV": -13.7, "upper_mark_eV": -13.0}, "La 5d": {"electrons_per_atom": 2.0, "centre_eV": null, "lower_mark_eV": null, "upper_mark_eV": -1.1}, "La 4f": {"electrons_per_atom": 0.2, "centre_eV": -1.27, "lower_mark_eV": -4.1, "upper_mark_eV": -0.4}, "Au 5d": {"electrons_per_atom": 9.8, "centre_eV": -3.95, "lower_mark_eV": -4.6, "upper_mark_eV": -1.7}, "Te 5s": {"electrons_per_atom": 1.8, "centre_eV": -10.73, "lower_mark_eV": -11.2, "upper_mark_eV": -8.9}, "Te 5p": {"electrons_per_atom": 4.8, "centre_eV": -2.23, "lower_mark_eV": -4.5, "upper_mark_eV": -0.8}}, "shares_within_0.3_eV_of_the_valence_band_top_percent": {"Te 5p": 72, "Au 5d": 14, "La 4f": 6, "Ba 5d": 3, "La 5d": 3, "the rest": 2}, "shares_within_0.3_eV_of_the_conduction_band_bottom_percent": {"La 5d": 54, "Ba 5d": 27, "Te 5p": 6, "La 4f": 3, "Au 5d": 2, "Te 5s": 1, "the rest": 7}, "shares_of_the_highest_filled_state_percent": {"Te 5p": 76, "Au 5d": 14, "La 4f": 7, "Ba 5d": 1, "the rest": 2}, "shares_of_the_lowest_empty_state_percent": {"La 5d": 54, "Ba 5d": 30, "Te 5p": 5, "Au 5d": 4, "Te 5s": 1, "the rest": 7}}, "ground_state": {"method": "r²SCAN+rVV10", "program": "our DFT code", "energy_above_hull_meV_per_atom": 0, "magnetic_order": "none"}, "notes_on_the_results": {"notes": ["Part of La 5d lies far down, among the s bands, which pull its lower mark down to −9.2 eV, and can pull its centre too, which comes out at −2.89 eV, so neither is given as a value.", "The highest energy at which Ba 5p holds most of the states is −13.32 eV, and the next band begins 1.70 eV above that.", "The remaining notes are on the crystal's structure and ground state.", "The ground state's band edges weren't searched for again with spin–orbit coupling, so its gap with that may be too wide."]}, "run_times": {"this_property": ["Our DFT code, r²SCAN+rVV10 single point with density of states, 2 runs (24 atoms, 54 k-points, 240-point k-mesh for the density of states): 2.1 to 2.2 min each on 16 vCPUs (AMD EPYC).", "Of these, the runs added for the analysis of the shells (methods run: r²SCAN+rVV10) used 36 vCPU-minutes.", "Of these, the runs added for the analysis of the band edges (methods run: r²SCAN+rVV10) used 34 vCPU-minutes.", "A calculation may also rest on runs that weren't added for it."]}}